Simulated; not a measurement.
{"formula": "LiY(BH4)4", "space_group": "P-42m", "property": "refractive index and optical absorption", "method": {"name": "r²SCAN+rVV10 by independent particles, moved to HSE06's gap, without excitons, local fields, phonons or spin–orbit coupling", "program": "dft", "known_error": "In our tests on 54 crystals with direct gaps over 1.2 eV, it missed the refractive index measured below the gap by 3% on average, while Abbe numbers were about a quarter too high, and absorption near the edge was often only half the measured."}, "notes": ["Local fields would lower the index and the absorption most for light polarised perpendicular to its layers. In our tests on four layered semiconductors, that index less the one within the layers was 0.2 to 0.6 too high, so a large birefringence may be half the real one, and a small one many times too small or of the wrong sign.", "The onsets share the error of HSE06's gap. In our tests on 19 crystals other than halides to which it gave over 6 eV, HSE06 missed the measured gap, mostly an edge of absorption, by 0.65 eV on average, and was usually too narrow.", "Coordinates of k are in the reciprocal axes of the conventional cell.", "The remaining notes are on the crystal's structure and ground state.", "The gap in r²SCAN+rVV10 is typically 20 to 30% too narrow, by our tests."], "structure": {"cell": {"a": 6.127, "c": 5.538}, "sites": [["Li", "1a", 0, 0, 0], ["Y", "1d", 0.5, 0.5, 0], ["B", "4n", 0.2517, 0.2517, 0.2197], ["H", "4n", 0.131, 0.131, 0.3258], ["H", "4n", 0.2344, 0.2344, 0.9974], ["H", "8o", 0.2131, 0.4442, 0.2664]], "relaxed_in": "r²SCAN+rVV10", "starting_structure": "a calculated one from the Materials Project"}, "values": {"refractive_index_at_long_wavelengths": 1.61, "electronic_permittivity": 2.6, "refractive_index_at_589_nm": 1.63, "refractive_index_at_589_nm_by_polarisation": {"across c": 1.65, "along c": 1.61}, "birefringence_at_long_wavelengths": 0.04, "birefringence_at_589_nm": 0.043, "abbe_number": 43, "onset_of_direct_absorption_at_1_per_μm_eV": 7.25, "onset_above_band_gap_eV": 0.31, "onset_of_direct_absorption_at_10_per_μm_eV": 7.43, "direct_absorption_at_589_nm_per_μm": 0, "efficiency_of_an_ideal_solar_cell_0.5_μm_thick_by_direct_absorption_percent": 0.0}, "ground_state": {"method": "r²SCAN+rVV10", "program": "dft", "energy_above_hull_meV_per_atom": 15, "magnetic_order": "none"}, "notes_on_the_results": {"notes": ["Every transition is moved up by 0.92 eV, which makes the least direct gap 7.25 eV, as in HSE06. The band gap in HSE06 is 6.95 eV, and without phonons nothing is absorbed between the two.", "The transition across r²SCAN+rVV10's least direct gap, at a point near k = (0.27, 0.2, 0), is weak: its Kane energy 2|p|²/m is 0.16 eV, as a mean over polarisations (0.23 across c and 0.00 along c). The first transition at that point whose mean Kane energy is 1 eV or more lies 0.41 eV higher.", "Some polarisation reaches 1 per μm at 7.25 eV, and at 7.38 eV all of them do, a spread of 0.14 eV. By axis, it is first reached at 7.25 eV across c and 7.38 eV along c.", "Up to 14 eV, the mean ε₂, smoothed, has peaks of 6.5 at 8.2 eV and 4.6 at 10.9 eV."]}, "run_times": {"this_property": ["HSE06 single point with band energies (22 atoms, 36 k-points, bands at 8 k-points): 14 s on 16 vCPUs (AMD EPYC).", "r²SCAN+rVV10 single point with independent-particle optics, 2 runs (22 atoms, 5×5×5 k-mesh): 19 s (1 k-point for the optics, 44 empty bands) and 1.8 min (61 empty bands) on 4 vCPUs (AMD EPYC).", "Together these used 12 vCPU-minutes."]}}